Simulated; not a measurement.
{"material": "amorphous C₉₄Si₆ at 3.253 g/cm³", "nominal_atomic_percent": {"C": 94.0, "Si": 6.0}, "how_its_cells_were_made": "Learned potentials (NEPs) cooled 6 melts of about 100 atoms (starting temperature 5300 K) at 47 K/ps, at the stated density. Of several coolings of each, the amorphous one of lowest energy was annealed by the learned potential PET-MAD. The amorphous ones were 1 from NEP89. VASP, in r²SCAN+rVV10 without spin, then relaxed each glass's atoms at 0 K. Springs hindered gas molecules from forming while it was hot. The density is an input. So fast a quench leaves far more dangling bonds than a real film has, and the composition may really crystallise or unmix.", "cell": "Number 1 of 1. One cell's values scatter about the glass's.", "atoms_in_the_cell": {"C": 94, "Si": 6}, "structure": {"method": "A learned potential's quench, last relaxed in r²SCAN+rVV10 by our DFT code.", "cubic_cell_side_angstrom": 8.717, "positions_angstrom": {"C": [[1.33, 4.32, 5.17], [0.89, 1.08, 0.89], [4.89, 6.82, 3.45], [7.38, 0.37, 4.01], [5.99, 8.39, 1.77], [0.06, 0.71, 8.3], [8.53, 6.55, 5.48], [5.01, 3.49, 2.08], [3.92, 3.2, 1.1], [6.15, 7.2, 2.76], [3.54, 8.16, 0.88], [2.75, 7.63, 1.84], [7.21, 7.64, 3.71], [2.24, 0.13, 7.53], [5.13, 5.9, 4.68], [1.05, 5.06, 6.49], [0.2, 3.39, 4.56], [3.84, 7.96, 5.28], [4.06, 8.18, 3.84], [4.97, 3.4, 5.95], [4.31, 5.76, 2.48], [1.78, 5.53, 2.48], [5.7, 3.59, 8.32], [4.37, 2.07, 6.17], [7.25, 5.2, 3.7], [1.75, 6.65, 1.52], [3.8, 4.33, 6.06], [8.16, 3.87, 3.3], [5.65, 7.25, 7.93], [7.83, 5.67, 1.45], [7.74, 6.57, 4.32], [5.13, 5.97, 8.16], [1.32, 1.8, 3.17], [4.71, 8.51, 6.15], [5.31, 0.97, 2.18], [0.71, 1.99, 4.43], [4.25, 3.25, 8.37], [8.51, 0.89, 4.96], [2.52, 1.52, 7.99], [2.62, 2.41, 2.93], [0.81, 8.26, 7.61], [5.54, 3.54, 4.54], [7.74, 3.07, 5.38], [7.42, 5.25, 0.08], [4.72, 0.27, 1.02], [7.82, 1.07, 2.6], [6.05, 2.42, 1.86], [7.15, 4.34, 6.04], [5.92, 4.97, 0.14], [6.54, 1.75, 6.8], [1.93, 6.5, 6.49], [1.01, 8.55, 5.11], [4.95, 0.82, 8.35], [2.76, 3.7, 5.06], [0.43, 7.0, 8.41], [2.12, 1.64, 0.65], [4.65, 8.27, 7.59], [4.79, 0.83, 3.55], [5.51, 1.05, 5.87], [2.72, 6.58, 7.83], [7.38, 0.23, 8.58], [6.98, 7.54, 7.92], [3.0, 6.64, 5.45], [3.29, 2.14, 5.16], [6.14, 3.44, 6.87], [1.64, 6.16, 0.09], [6.38, 1.3, 8.23], [2.87, 2.45, 1.51], [7.35, 0.03, 1.4], [6.05, 1.12, 4.47], [8.25, 5.49, 6.48], [6.67, 5.7, 2.38], [3.85, 5.66, 7.92], [0.5, 1.24, 2.23], [6.6, 2.53, 4.32], [6.23, 4.86, 4.73], [3.85, 1.96, 3.79], [0.09, 2.01, 7.51], [3.99, 1.9, 7.73], [1.55, 7.93, 3.89], [6.52, 2.55, 0.41], [4.05, 5.66, 5.47], [7.19, 2.57, 2.93], [7.92, 6.3, 7.82], [3.15, 3.84, 3.56], [4.52, 3.3, 3.49], [2.73, 8.12, 3.17], [3.26, 7.94, 8.11], [7.94, 1.84, 6.25], [0.74, 7.56, 6.17], [1.51, 2.43, 7.27], [5.46, 4.98, 1.83], [3.47, 4.3, 7.61], [3.08, 5.06, 2.77]], "Si": [[1.42, 6.03, 4.27], [1.88, 1.33, 5.77], [8.15, 3.37, 0.02], [1.69, 4.22, 7.95], [0.42, 4.42, 1.89], [8.67, 7.32, 1.45]]}}, "density": {"method": "It's an input.", "g_per_cm3": 3.25}, "pressure": {"method": "The static pressure at that density, in r²SCAN+rVV10 by our DFT code.", "known_error": "It was within 1.5 GPa of VASP's in 19 films. It depends on the quench, and isn't a prediction of a deposited film's stress.", "caution": "Some of these results are doubtful; see the notes after them.", "gpa": 13.7, "notes_on_the_results": {"caution": ["At this density the quenched network is strongly compressed, so the values below aren't those of a film that is free of stress."]}}, "thermal_conductivity": {"method": "Calculated by the harmonic theory of Allen and Feldman, in r²SCAN+rVV10 without spin, by our plane-wave PAW DFT code. That relaxed the cell's atoms again at its volume, to 0.003 eV/Å, and found its force constants by perturbation theory, at 500 eV and the k-point (¼, ¼, ¼). They were interpolated to 4×4×4 wavevectors. The long-ranged forces of the Born charges are left out in this cell, where the filled and empty levels at that k-point, which may be a defect's, lie within 0.5 eV, and the levels there are smeared by 0.05 eV. A mode's diffusivity sums its couplings to the others by the heat flux, and we gave that sum's delta function a Gaussian's standard deviation of 2.9 meV, which is four spacings of the lower half of the modes. The modes have Bose–Einstein statistics, and the structure is frozen at every temperature. Anharmonicity, the long free paths of sound waves, any electrons' heat and a film's interfaces are left out.", "known_error": "It failed its check, and can read far too low. For 17 films of silicon nitride, silicon and carbon at room temperature, it gave a median 0.7 of the measured value, and 0.4 to 1.0 for eight in ten. It told them apart no better than one constant does. Hydrogenated silicon came out at a third of the measured value, and a bulk diamond-like carbon at under a tenth. Three carbon films read 0.8 to 1.5 at room temperature, and 0.4 to 0.9 at 100 K.", "cautions": ["Some of these results are doubtful; see the notes after them."], "at_300_k_w_per_m_k": 1.99, "along_x_y_and_z_at_300_k_w_per_m_k": [2.11, 1.87, 1.98], "by_temperature_w_per_m_k": {"100 K": 0.414, "150 K": 0.808, "200 K": 1.23, "250 K": 1.64, "300 K": 1.99, "400 K": 2.53, "500 K": 2.89, "600 K": 3.14}, "notes_on_the_results": {"cautions": ["In this cell, halving or doubling the Gaussian changes the value at 300 K by 13%.", "In this cell, halving or doubling the Gaussian changes the value at 100 K by 43%."]}}, "notes_on_the_results": {"remarks": ["5 of the 6 melts ended with crystallites or stacked layers, and are left out."]}, "run_times": ["r²SCAN+rVV10 relaxation, perturbation theory and Allen–Feldman sums in our DFT code (100 atoms): 260 s on 16 vCPUs (AMD EPYC)."]}